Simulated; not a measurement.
{"property": "hyperfine couplings of a paramagnetic defect, as ESR and ENDOR would see them", "host": "bixbyite In₂O₃", "formula": "In2O3", "defect": "N on a site of O", "symbol": "N_O", "charge": 0, "spin_S": "1/2", "method": "Every coupling is calculated by DFT, and not measured, in the plane-wave PAW program VASP 6.6.1 (a patched build), with the tensors as in Szász, Hornos, Marsman and Gali (Phys. Rev. B 88, 075202). Each is under its method's name: the screened hybrid HSE06; DD-PBE0, an unscreened hybrid with a share of 1/ε∞ = 0.232 of exact exchange (with ε∞ from r²SCAN in our DFT code); the meta-GGA r²SCAN; or the GGA PBEsol. With less exact exchange a trapped carrier tends to spread further. The cell has 160 sites, on r²SCAN's lattice from our DFT code, with the Γ point alone, a cutoff of 400 eV and the PAW files In_d, N and O. The starting structure and the spin came from an earlier search over sites, shapes and spins, in r²SCAN and HSE06 in our DFT code. HSE06 relaxed it at that spin, aiming at forces under 0.05 eV/Å. Each method was then made self-consistent at that one structure and spin, from HSE06's orbitals. The contact term includes VASP's perturbative term for the core's polarisation at N and O, which VASP finds with a GGA's potential in every method. It leaves out the frozen core's polarisation at In. The calculation is scalar-relativistic, with no spin–orbit coupling, and so has no g shift and no orbital term. It has no vibrations either. Nuclear spins, moments and abundances are from EasySpin's table, after Stone (IAEA INDC(NDS)-0658 and 0650).", "lab_check": "For nuclei other than transition-metal guests' own, the method passed its check against 73 measured couplings of 45 centres: HSE06's median error in a coupling's size was 7%, with 65 within 30%. DD-PBE0's was 7%, r²SCAN's 10% and PBEsol's 19%. HSE06's median error in 16 measured quadrupole couplings' sizes was 8%, and 58 of 71 centres had the point group of their source's model. Signs weren't checked, and many of the measured values were read from abstracts or from others' tables. Another 8 measured centres have no finished calculation.", "known_error": "In tests in HSE06 on a few centres, the largest coupling of the atom with the most spin changed by up to 7% in a cell twice as large (5 centres, in SiC, AlN, Si₃N₄ and HfO₂), by up to 3% with a higher cutoff and finer grids (9 centres), and by under 1% when relaxed further (10). In the first two of those tests, weaker couplings changed by up to 11% and 6%. All of those were at the Γ point. For five more centres in smaller cells of InGaZnO₄, In₂O₃ and ZnO, three of them at a mean-value point, the higher cutoff and finer grids changed none by over 4%. In narrower gaps the spin reaches further, and the errors are larger: for Se⁺ in Si, in PBEsol, 512 sites on a mesh changed the nearest Si's coupling by about 20%, and a weaker one by over a factor of two. Each PAW file was tested on a few small radicals or free ions, against all-electron X2C in PySCF in the same functional, with the coupling's operator by our own code. Each isotope below has VASP's error in a for the worst test with s-like spin, and for the worst with pure p or d spin, whose a comes from polarisation alone, where there was such a test. Those errors are percentages of the all-electron HSE06 value, and a positive one lies on the side away from zero. With p or d spin, much of r²SCAN's and PBEsol's difference from HSE06 in a is this error in the core's treatment, so b and the atoms' spins compare the functionals more fairly. The field gradients weren't tested in that way. Quadrupole couplings of B, Zn, Ga, Ge and In may be somewhat off. Searching 61 defects again, with three times the random moves, found a lower state at 7 of their 183 stable charges (4%).", "definitions": "Couplings are for H = S·A·I, with the state's whole spin S, and include the sign of the isotope's magnetic moment. The isotropic part a is the contact term. The axial part b is half of the dipolar principal value of largest size, so an axial tensor has a + 2b along its axis and a − b across it. At g = 2, 28.0 MHz splits a line by 1 mT. Vzz is the electric field gradient's principal value of largest size, and η is |Vxx − Vyy|/|Vzz|. In the methods other than HSE06, b and Vzz are from the principal values whose axes lie nearest to HSE06's. An atom's spin is the net spin, in electrons, of all the space that is nearer to it than to any other atom, so a vacancy's is shared among its neighbours. The parts by angular momentum are those within its PAW sphere, which misses much of a diffuse orbital and can take in some of a neighbour's. Places are in Å from the defect's middle. They and the axes are in the Cartesian frame of the primitive cell below. A small v is a vacancy.", "structure_in_HSE06": {"in_words": "One N lies on a 4-fold site of O, with 4 In at 2.13 to 2.48 Å.", "atoms_as_element_x_y_z_spin": ["N 0.00 0.00 0.00 0.84", "In 1.65 -0.91 -1.00 -0.01", "In -1.28 1.64 -0.66 -0.01", "In -1.26 -0.90 1.55 0.00", "In 1.33 1.34 1.61 0.02", "O 0.08 -1.89 -2.12 0.03", "O -2.74 0.44 0.58 0.00", "O 0.19 2.81 0.60 0.04", "O 2.83 0.55 0.25 0.03", "O -0.25 0.55 2.88 0.03"]}, "spin_on_all_atoms_by_element": {"HSE06": {"In": 0.0, "N": 0.83, "O": 0.17}, "DD-PBE0": {"In": 0.0, "N": 0.83, "O": 0.17}, "r²SCAN": {"In": 0.0, "N": 0.81, "O": 0.2}, "PBEsol": {"In": 0.01, "N": 0.72, "O": 0.27}}, "isotopes": {"¹⁴N": {"I": "1", "γ/2π_MHz/T": 3.078, "Q_barn": 0.02044, "natural_abundance_percent": 99.632, "tests_on_radicals": {"with s-like spin": {"all_electron_a_in_HSE06_MHz": 127, "VASP's_error_percent": {"HSE06": 2, "r²SCAN": 13, "PBEsol": 5}}, "with pure p spin": {"all_electron_a_in_HSE06_MHz": 26.2, "VASP's_error_percent": {"HSE06": 6, "r²SCAN": 67, "PBEsol": 22}}, "VASP's_error_in_b_in_HSE06_percent": 3}}, "¹¹⁵In": {"I": "9/2", "γ/2π_MHz/T": 9.386, "Q_barn": 0.77, "natural_abundance_percent": 95.71, "tests_on_radicals": {"with s-like spin": {"all_electron_a_in_HSE06_MHz": 3007, "VASP's_error_percent": {"HSE06": -3, "r²SCAN": 0, "PBEsol": 1}}, "with pure p spin": {"all_electron_a_in_HSE06_MHz": -489, "VASP's_error_percent": {"HSE06": -3, "r²SCAN": 2, "PBEsol": -2}}, "VASP's_error_in_b_in_HSE06_percent": 0}}, "¹⁷O": {"I": "5/2", "γ/2π_MHz/T": -5.774, "Q_barn": -0.0256, "natural_abundance_percent": 0.038, "tests_on_radicals": {"with s-like spin": {"all_electron_a_in_HSE06_MHz": -275, "VASP's_error_percent": {"HSE06": 3, "r²SCAN": 15, "PBEsol": 6}}, "with pure p spin": {"all_electron_a_in_HSE06_MHz": -58.8, "VASP's_error_percent": {"HSE06": 5, "r²SCAN": 69, "PBEsol": 19}}, "VASP's_error_in_b_in_HSE06_percent": 2}}}, "about_the_shells": "No symmetry was imposed on the runs. The approximate point group has those of the crystal's operations that keep the nearby atoms within 0.07 Å (0.2 Å in a flexible network, if its bonds match), and the main spins and their couplings within 15%, in HSE06 or on a mesh if one was run. Spins and tensors are averaged over it, since the supercell and its k-point often have less symmetry than the defect. Where they split like nuclei by more than that, the group found is too low. A shell is the nuclei of one element that lie about as far from the defect's middle and whose principal values match within about 5% of the largest, by symmetry or by chance. Its values are their mean, and its place, neighbours and axis are those of one of them. Only the defect's own atoms, those with the most spin and the most strongly coupled are given, and none that lies nearly as close to the defect's image in the next cell. The values are for one frozen structure, whose spin can be gathered on fewer atoms than ESR finds. A real centre that hops or tunnels between like distortions shows their average, and one on another of the host's sites may differ.", "approximate_point_group": "C1", "shells": [{"nucleus": "¹⁴N", "count": 1, "role": "the defect's own and the one with the most spin in HSE06", "place_Å": "0.00 0.00 0.00", "neighbours": "4 In at 2.13 to 2.48 Å", "spin_on_each_atom": {"HSE06": 0.835, "DD-PBE0": 0.832, "r²SCAN": 0.809, "PBEsol": 0.725}, "spin_in_its_sphere_in_HSE06": {"s": 0.019, "p": 0.524}, "isotropic_a_MHz": {"HSE06": 23.2, "DD-PBE0": 22.6, "r²SCAN": 49.4, "PBEsol": 19.8}, "core's_part_of_a_in_HSE06_MHz": -37.9, "axial_b_MHz": {"HSE06": 36.5, "DD-PBE0": 36.4, "r²SCAN": 36.1, "PBEsol": 31.5}, "principal_values_in_HSE06_MHz": [96.1, -13.4, -13.1], "axis_of_b_in_HSE06": "0.52 0.62 0.59", "quadrupole_coupling_eQVzz/h_MHz": {"HSE06": 5.35, "DD-PBE0": 5.34, "r²SCAN": 5.14, "PBEsol": 4.53}, "η_in_HSE06": 0.04}, {"nucleus": "¹¹⁵In", "count": 1, "place_Å": "1.33 1.34 1.61", "from_the_nearest_atom_with_the_most_spin_Å": 2.48, "neighbours": "5 O at 2.10 to 2.21 Å and 1 N at 2.48 Å", "spin_on_each_atom": {"HSE06": 0.018, "DD-PBE0": 0.018, "r²SCAN": 0.015, "PBEsol": 0.018}, "spin_in_its_sphere_in_HSE06": {"s": -0.007, "p": 0.004, "d": 0.014}, "isotropic_a_MHz": {"HSE06": -191, "DD-PBE0": -190, "r²SCAN": -228, "PBEsol": -143}, "axial_b_MHz": {"HSE06": 16.5, "DD-PBE0": 16.5, "r²SCAN": 14.6, "PBEsol": 13.9}, "principal_values_in_HSE06_MHz": [-208, -207, -158], "axis_of_b_in_HSE06": "0.50 0.63 0.60", "quadrupole_coupling_eQVzz/h_MHz": {"HSE06": -114, "DD-PBE0": -114, "r²SCAN": -107, "PBEsol": -104}, "η_in_HSE06": 0.68}, {"nucleus": "¹¹⁵In", "count": 1, "place_Å": "1.65 -0.91 -1.00", "from_the_nearest_atom_with_the_most_spin_Å": 2.13, "neighbours": "1 N at 2.13 Å and 5 O at 2.17 to 2.25 Å", "spin_on_each_atom": {"HSE06": -0.007, "DD-PBE0": -0.006, "r²SCAN": -0.007, "PBEsol": -0.006}, "spin_in_its_sphere_in_HSE06": {"s": -0.007, "p": -0.006, "d": 0.002}, "isotropic_a_MHz": {"HSE06": -194, "DD-PBE0": -191, "r²SCAN": -197, "PBEsol": -196}, "axial_b_MHz": {"HSE06": -1.72, "DD-PBE0": -1.64, "r²SCAN": -2.02, "PBEsol": -0.7}, "principal_values_in_HSE06_MHz": [-198, -193, -192], "axis_of_b_in_HSE06": "-0.53 0.65 0.54", "quadrupole_coupling_eQVzz/h_MHz": {"HSE06": -200, "DD-PBE0": -200, "r²SCAN": -193, "PBEsol": -191}, "η_in_HSE06": 0.52}, {"nucleus": "¹¹⁵In", "count": 1, "place_Å": "-1.26 -0.90 1.55", "from_the_nearest_atom_with_the_most_spin_Å": 2.19, "neighbours": "5 O at 2.17 to 2.21 Å and 1 N at 2.19 Å", "spin_on_each_atom": {"HSE06": -0.003, "DD-PBE0": -0.003, "r²SCAN": -0.004, "PBEsol": -0.003}, "spin_in_its_sphere_in_HSE06": {"s": -0.006, "p": -0.004, "d": 0.002}, "isotropic_a_MHz": {"HSE06": -164, "DD-PBE0": -162, "r²SCAN": -169, "PBEsol": -168}, "axial_b_MHz": {"HSE06": -2.44, "DD-PBE0": -2.37, "r²SCAN": -2.52, "PBEsol": -1.53}, "principal_values_in_HSE06_MHz": [-169, -164, -160], "quadrupole_coupling_eQVzz/h_MHz": {"HSE06": 178, "DD-PBE0": 178, "r²SCAN": 168, "PBEsol": 171}, "η_in_HSE06": 0.87}, {"nucleus": "¹¹⁵In", "count": 1, "place_Å": "-1.28 1.64 -0.66", "from_the_nearest_atom_with_the_most_spin_Å": 2.18, "neighbours": "5 O at 2.14 to 2.27 Å and 1 N at 2.18 Å", "spin_on_each_atom": {"HSE06": -0.006, "DD-PBE0": -0.006, "r²SCAN": -0.006, "PBEsol": -0.005}, "spin_in_its_sphere_in_HSE06": {"s": -0.006, "p": -0.006, "d": 0.001}, "isotropic_a_MHz": {"HSE06": -161, "DD-PBE0": -158, "r²SCAN": -160, "PBEsol": -153}, "axial_b_MHz": {"HSE06": -3.47, "DD-PBE0": -3.4, "r²SCAN": -3.82, "PBEsol": -2.58}, "principal_values_in_HSE06_MHz": [-168, -159, -156], "axis_of_b_in_HSE06": "0.74 -0.59 0.33", "quadrupole_coupling_eQVzz/h_MHz": {"HSE06": -88.5, "DD-PBE0": -88.2, "r²SCAN": -86.0, "PBEsol": -86.1}, "η_in_HSE06": 0.55}, {"nucleus": "¹⁷O", "count": 1, "place_Å": "0.19 2.81 0.60", "from_the_nearest_atom_with_the_most_spin_Å": 2.88, "neighbours": "4 In at 2.11 to 2.27 Å", "spin_on_each_atom": {"HSE06": 0.041, "DD-PBE0": 0.041, "r²SCAN": 0.045, "PBEsol": 0.056}, "spin_in_its_sphere_in_HSE06": {"s": 0.002, "p": 0.038}, "isotropic_a_MHz": {"HSE06": -9.81, "DD-PBE0": -9.55, "r²SCAN": -10.7, "PBEsol": -6.82}, "core's_part_of_a_in_HSE06_MHz": 6.25, "axial_b_MHz": {"HSE06": -7.82, "DD-PBE0": -7.88, "r²SCAN": -8.52, "PBEsol": -9.67}, "principal_values_in_HSE06_MHz": [-25.4, -2.34, -1.64], "axis_of_b_in_HSE06": "-0.19 0.98 -0.06", "quadrupole_coupling_eQVzz/h_MHz": {"HSE06": -2.31, "DD-PBE0": -2.3, "r²SCAN": -2.21, "PBEsol": -2.4}, "η_in_HSE06": 0.98}, {"nucleus": "¹⁷O", "count": 1, "place_Å": "0.08 -1.89 -2.12", "from_the_nearest_atom_with_the_most_spin_Å": 2.84, "neighbours": "4 In at 2.17 to 2.21 Å", "spin_on_each_atom": {"HSE06": 0.035, "DD-PBE0": 0.035, "r²SCAN": 0.042, "PBEsol": 0.057}, "spin_in_its_sphere_in_HSE06": {"s": 0.002, "p": 0.031}, "isotropic_a_MHz": {"HSE06": -10.4, "DD-PBE0": -10.2, "r²SCAN": -11.9, "PBEsol": -6.94}, "core's_part_of_a_in_HSE06_MHz": 5.12, "axial_b_MHz": {"HSE06": -6.34, "DD-PBE0": -6.44, "r²SCAN": -7.65, "PBEsol": -9.45}, "principal_values_in_HSE06_MHz": [-23.1, -4.23, -3.9], "axis_of_b_in_HSE06": "-0.07 0.65 0.75", "quadrupole_coupling_eQVzz/h_MHz": {"HSE06": 0.96, "DD-PBE0": 0.94, "r²SCAN": 0.8, "PBEsol": 0.58}, "η_in_HSE06": 0.06}, {"nucleus": "¹⁷O", "count": 1, "place_Å": "2.83 0.55 0.25", "from_the_nearest_atom_with_the_most_spin_Å": 2.89, "neighbours": "4 In at 2.15 to 2.25 Å", "spin_on_each_atom": {"HSE06": 0.033, "DD-PBE0": 0.034, "r²SCAN": 0.036, "PBEsol": 0.043}, "spin_in_its_sphere_in_HSE06": {"s": 0.001, "p": 0.03}, "isotropic_a_MHz": {"HSE06": -6.66, "DD-PBE0": -6.45, "r²SCAN": -6.86, "PBEsol": -3.33}, "core's_part_of_a_in_HSE06_MHz": 5.0, "axial_b_MHz": {"HSE06": -6.38, "DD-PBE0": -6.43, "r²SCAN": -6.74, "PBEsol": -7.4}, "principal_values_in_HSE06_MHz": [-19.4, -0.59, 0.02], "axis_of_b_in_HSE06": "0.96 -0.13 -0.25", "quadrupole_coupling_eQVzz/h_MHz": {"HSE06": 2.33, "DD-PBE0": 2.33, "r²SCAN": 2.28, "PBEsol": 2.29}, "η_in_HSE06": 0.69}], "agreement_between_methods": {"about": "Each is against HSE06. The overlap is 1 − Σ|s − s′|/Σ(|s| + |s′|) over all atoms, and is 1 where their spins are the same. The counts and the mean are over the shells above that have a principal value of 5 MHz or more in HSE06, and the mean is of the changes' sizes, in the principal value whose axis lies nearest to that of HSE06's largest. DD-PBE0 has nearly HSE06's share of exact exchange in this host, so their agreement is little test.", "DD-PBE0": {"overlap_of_the_atoms'_spins": 1.0, "shells_with_the_same_sign_of_a": "8 of 8", "same_strongest_shell": true, "mean_change_in_the_largest_principal_value_percent": 1}, "r²SCAN": {"overlap_of_the_atoms'_spins": 0.97, "shells_with_the_same_sign_of_a": "8 of 8", "same_strongest_shell": true, "mean_change_in_the_largest_principal_value_percent": 10}, "PBEsol": {"overlap_of_the_atoms'_spins": 0.89, "shells_with_the_same_sign_of_a": "8 of 8", "same_strongest_shell": false, "mean_change_in_the_largest_principal_value_percent": 8}}, "host_crystal": {"space_group": "Ia-3", "primitive_cell_Å": ["5.0785 5.0785 5.0785", "5.0785 -5.0785 -5.0785", "-5.0785 5.0785 -5.0785"], "supercell_matrix": [[-1, 1, 0], [-1, -1, -2], [-1, -2, -1]], "nearest_image_Å": 14.4}, "run_times": ["a rough start in PBEsol or PBEsol+U, an HSE06 relaxation, and the couplings in HSE06 and then in the three other methods, in VASP (160 atoms): 4,550 s on 32 vCPUs (Intel Xeon)."]}